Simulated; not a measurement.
{"formula": "Mn3Cr3Ti2O16", "space_group": "P1", "property": "magnetic ground state among collinear orders", "method": {"name": "r²SCAN+U (U = 1.7 eV on Mn, 1 eV on Cr and 1.4 eV on Ti)", "program": "dft", "known_error": "On oxides and halides with a U in our tests, it told rightly whether a magnet has a net moment or is an antiferromagnet in 158 of 184, missed measured ordered moments by 0.3 μB on average, and gave an order to 10 of 11 that really have none. Its competing phases and elements may have used any of our builds. Put on one zero, their energies agreed within 0.13 meV per atom in nine of ten, but about one magnetic run in fifty ended in another state."}, "notes": ["The moments are spins alone, and a site's is that within a sphere whose radius is about 0.4 of its atom's shortest bond.", "A label such as Mn2 counts that element's sites, in the structure's order.", "In our tests on oxides, the gap in r²SCAN with a U missed measured ones by 0.5 eV on average, and was about as often too wide as too narrow.", "With a U, an order of the d orbitals can distort a crystal far more than it really does."], "caution": "Some of these results are doubtful; see the notes after them.", "structure": {"cell": {"a": 5.709, "b": 5.716, "c": 8.939, "alpha": 89.47, "beta": 89.54, "gamma": 60.46}, "sites": [["Mn", "1a", 0, 0, 0], ["Mn", "1a", 0.1738, 0.1781, 0.5028], ["Mn", "1a", 0.5077, 0.9976, 0.9989], ["Cr", "1a", 0.1711, 0.6713, 0.4883], ["Cr", "1a", 0.4955, 0.4991, 0.0043], ["Cr", "1a", 0.6747, 0.6781, 0.5102], ["Ti", "1a", 0.0008, 0.4839, 0.2205], ["Ti", "1a", 0.6888, 0.173, 0.7219], ["O", "1a", 0.0064, 0.0061, 0.6116], ["O", "1a", 0.0228, 0.5016, 0.611], ["O", "1a", 0.1731, 0.1594, 0.1128], ["O", "1a", 0.1743, 0.6609, 0.1097], ["O", "1a", 0.2999, 0.3544, 0.3734], ["O", "1a", 0.3335, 0.8383, 0.8966], ["O", "1a", 0.3376, 0.8435, 0.4026], ["O", "1a", 0.3835, 0.3097, 0.8805], ["O", "1a", 0.5128, 0, 0.6107], ["O", "1a", 0.5166, 0.5016, 0.6085], ["O", "1a", 0.6703, 0.6571, 0.1087], ["O", "1a", 0.6747, 0.153, 0.1106], ["O", "1a", 0.8184, 0.8733, 0.8779], ["O", "1a", 0.8211, 0.311, 0.88], ["O", "1a", 0.8642, 0.3557, 0.383], ["O", "1a", 0.8642, 0.7888, 0.3757]], "relaxed_in": "r²SCAN+U (U = 1.7 eV on Mn, 1 eV on Cr and 1.4 eV on Ti)", "starting_structure": "a calculated one from the Materials Project"}, "values": {"magnetic_order": "ferromagnetic", "kind_of_order_is_decided_in_this_method": true, "net_moment_μB_per_formula_unit": 15.0, "magnetisation_T": 0.69, "site_moments_μB": {"Mn2": 2.68, "Mn1": 2.67, "Mn3": 2.68, "Cr2": 1.72, "Cr1": 1.74, "Cr3": 1.76, "Ti2": 0.06, "Ti1": 0.06, "O7": -0.08, "O10": -0.07, "O13": -0.07, "O16": -0.08, "O9": -0.07, "O4": -0.06, "O11": -0.05, "O5": -0.05, "O15": -0.06, "O8": -0.09, "O14": -0.05}, "list_of_orders": [{"order": "parallel spins", "energy_meV_per_magnetic_atom": 0}, {"order": "spins opposed in none of the Cr1–Mn2 pairs at 2.81 Å, none of the Cr1–Cr3 pairs at 2.82 Å, none of the Cr1–Cr2 pairs at 4.61 Å and all of the Cr3–Mn3 pairs at 4.66 Å", "energy_meV_per_magnetic_atom": 1.5}, {"order": "spins opposed in none of the Cr1–Mn2 pairs at 2.81 Å, none of the Cr1–Cr3 pairs at 2.82 Å, all of the Cr1–Cr2 pairs at 4.61 Å and none of the Cr3–Mn3 pairs at 4.66 Å", "energy_meV_per_magnetic_atom": 1.8}, {"order": "spins opposed in all of the Cr1–Mn2 pairs at 2.81 Å, none of the Cr1–Cr3 pairs at 2.82 Å, none of the Cr1–Cr2 pairs at 4.61 Å and none of the Cr3–Mn3 pairs at 4.66 Å", "energy_meV_per_magnetic_atom": 17.0}, {"order": "Cr opposed to Mn (spins opposed in all of the Cr1–Mn2 pairs at 2.81 Å, none of the Cr1–Cr3 pairs at 2.82 Å, none of the Cr1–Cr2 pairs at 4.61 Å and all of the Cr3–Mn3 pairs at 4.66 Å)", "energy_meV_per_magnetic_atom": 33}]}, "ground_state": {"method": "r²SCAN+U", "program": "dft", "energy_above_hull_meV_per_atom": 101}, "notes_on_the_results": {"notes": ["By their coarse meshes of k-points, the list's energies can be several meV off.", "The crystal's relaxation began in space group Cm with 24 atoms in the primitive cell, and didn't keep that symmetry.", "This is the lowest state found from 48 collinear starts. The list's distances and energies, per Mn or Cr atom, are from rougher runs with fewer k-points, on the structure relaxed from parallel spins. With the two compared states relaxed and with the full k-points, the best other state lies 1.5 meV per Mn or Cr atom higher. The list leaves out further states, from +3.3 up.", "The electrons with a U may settle in several states, and this is the lowest that a search found in this cell. The orbitals with a U have less symmetry than the starting structure, and the atoms were free to follow."]}}